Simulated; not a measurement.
{"formula": "Zn2SiO4", "space_group": "R-3", "property": "relaxed structure and ground state", "method": {"name": "LDA", "program": "dft", "in_general": "The crystal is relaxed with density functional theory in a plane-wave PAW code, using LDA, the local density approximation, with spin. DFT starts from a learned potential's guess (PET-MAD or PET-OMat) where that lies near the starting structure, and from the starting structure too where the guess goes far. A few collinear magnetic orders are tried wherever a moment survives, and the relaxation keeps the starting symmetry unless such an order lowers it. All this is at 0 K, for perfectly ordered crystals, without zero-point energy, spin–orbit coupling, a Hubbard U or long-range dispersion forces.", "caveats": ["Its PAW files were made for PBE, and in tests two programs' LDA formation energies typically differed by 0.01 eV per atom, and by 0.02 in oxides."]}, "values": {"volume_Å3_per_atom": 11.99, "density_g_per_cm3": 4.41, "formation_energy_eV_per_atom": -2.328, "band_gap_eV": 2.99, "least_direct_gap_eV": 2.99, "magnetic_order": "none"}, "structure": {"cell": {"a": 13.795, "c": 9.17}, "sites": [["Zn", "18f", 0.0183, 0.2102, 0.0844], ["Zn", "18f", 0.0227, 0.2146, 0.4182], ["Si", "18f", 0.0166, 0.2122, 0.7502], ["O", "18f", 0.0033, 0.3229, 0.7487], ["O", "18f", 0.079, 0.2069, 0.8976], ["O", "18f", 0.0837, 0.2089, 0.6052], ["O", "18f", 0.1047, 0.215, 0.2501]], "relaxed_in": "LDA", "starting_structure": "a measured one from the Crystallography Open Database", "before_relaxation": {"space_group": "R-3", "cell": {"a": 13.948, "c": 9.315}, "sites": [["Zn", "18f", 0.0174, 0.2091, 0.0846], ["Zn", "18f", 0.0231, 0.215, 0.4186], ["Si", "18f", 0.0161, 0.2116, 0.7506], ["O", "18f", 0.0042, 0.322, 0.751], ["O", "18f", 0.0773, 0.2056, 0.8964], ["O", "18f", 0.0836, 0.2092, 0.6074], ["O", "18f", 0.106, 0.2164, 0.2505]]}}, "measured": ["Measured at an unlisted temperature: a = 13.948 Å and c = 9.315 Å (Klaska et al., Acta Crystallographica B, 1978; COD 9007627). The relaxed volume is 3.7% smaller. In the measured cell, the relaxed fractional coordinates put every atom within 0.04 Å of its measured place."], "notes_on_the_results": {"notes": ["Relaxed Zn₂SiO₄: space group R-3, 42 atoms in the primitive cell, 11.99 Å³ per atom, 4.41 g/cm³", "Neighbours: Zn1 and Zn2 have 4 O at 1.91 to 1.95 Å [ZnO₄ tetrahedron, angles 103 to 117°]. Si has 4 O (1 at 1.62 and 3 at 1.63 Å) [SiO₄ tetrahedron]. O1, O2, O3 and O4 have 1 Si at 1.62 to 1.63 Å and 2 Zn at 1.91 to 1.95 Å. The shortest Zn–Si distance is 3.05 Å and Zn–Zn 3.06 Å.", "Formation energy: −2.328 eV per atom, from hcp Zn (space group P6_3/mmc), Si (space group Fd-3m) and O₂ molecules.", "Magnetism: no moments survive from a start with parallel spins.", "Band gap (LDA): 2.99 eV, direct, at Γ."]}, "run_times": {"this_calculation": ["The learned potential PET-MAD, first guess at the structure, which DFT may not use (42 atoms): 16 s on 4 vCPUs (AMD EPYC).", "LDA single point, 2 runs (42 atoms): 8 s (3×3×3 k-mesh, spin-polarised) and 9 s (100 k-points) on 16 vCPUs (AMD EPYC).", "LDA relaxation (42 atoms, 3×3×3 k-mesh, 6 steps): 9 s on 16 vCPUs (AMD EPYC).", "LDA single point with band energies (42 atoms, 3×3×3 k-mesh, bands at 47 k-points): 13 s on 16 vCPUs (AMD EPYC).", "LDA single point with band energies (42 atoms, 3×3×3 k-mesh, bands at 3 k-points): 10 s on 4 vCPUs (AMD EPYC).", "Together these used 12 vCPU-minutes."]}}